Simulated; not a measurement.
{"property": "XPS core-level shifts at a defect", "host": "crystalline InGaZnO₄, with Ga and Zn ordered in rows", "formula": "InGaZnO4", "space_group": "P2/m", "defect": "Al on a site of Ga next to Zn on a site of Ga", "symbol": "Al_Ga–Zn_Ga(-1)", "charge": -1, "series": ["Core-level shifts of Al in crystalline InGaZnO₄, with Ga and Zn ordered in rows", "Core-level shifts of the host's atoms around a guest on a site of Ga next to Zn on a site of Ga in crystalline InGaZnO₄, with Ga and Zn ordered in rows"], "method": "Every value is calculated by DFT, and not measured, in the plane-wave PAW program VASP 6.6.1. The cell has 168 sites, on a lattice from r²SCAN in our DFT code, with one mean-value k-point, a cutoff of 410 eV, a finer grid for the density than usual and the PAW files Al_GW, Ga_d_GW, In_d, O and Zn. The start is the lowest state of this charge in an earlier search of many sites, shapes and spins, in r²SCAN and HSE06. Its relaxation is in the meta-GGA r²SCAN, as a closed shell. That state's bonds, charges and core levels are used to choose at most three atoms, within 5.5 Å of the defect. On that structure, r²SCAN, the screened hybrid HSE06 and the GGA PBEsol give each one's binding energy as the difference of two total energies (ΔSCF), without and with a whole core hole. Its electron leaves the cell, the valence electrons relax, and the atoms and the other core electrons are held. The hole has no spin, and there is no spin–orbit coupling. Such an energy holds a constant of the PAW file, so only its shift is given, from a reference in the same supercell. Our own code aligns each cell with the perfect one by its far atoms' core levels, and takes out the potential of a charged defect's images, as Kumagai and Oba's point charges (Phys. Rev. B 89, 195205) in the crystal's calculated static permittivity. Bader charges are from critic2, with the smooth valence density summed in the whole density's basins, so they can differ from all-electron ones. The warm-ups start from neutral atoms' density, which in a charged cell draws a harmless warning from VASP's mixer (BRMIX).", "definitions": "A positive shift is to a higher binding energy. It's that between two peaks of one sample, with one Fermi level, in the limit of few defects. A defect that moves the Fermi level also moves all the peaks together, which isn't counted. A charged defect's own potential is counted, with no screening by free carriers or by a nearby defect of the other sign. The initial-state part is from the Kohn–Sham core level in the ground state, and the screening part is the rest, which is negative where the electrons screen the hole better than at the reference. The final state is the one that an SCF with a closed shell reached, and there are no satellites, widths or intensities. Few atoms lie beside a dilute defect, so a shift doesn't show that its peak could be seen. A small v is a vacancy.", "lab_check": "This method missed its lab check, whose mark was a mean miss of 25%. On 36 shifts of a host's atom with one or two known bonds changed, r²SCAN's mean miss was 0.63 eV, or 56% of the measured shifts' mean size (59% in HSE06 and 52% in PBEsol). Of the 34 that were measured at 0.3 eV or more, it gave 33 the right sign and 1 almost no shift, but it gave the smaller shift of Si–H in silicon the wrong sign. All are lines of O, C, Si, Ge or As, so no metal's line was checked, and none was measured at a lone defect in a bulk crystal. They are of the same bond at a surface, at an interface or in a film, where its strain, screening and charge differ. Our shift was too large in 13 of the 14 where our defect was charged (mostly O–H), and too small in 15 of the 22 where it was neutral. On 6 shifts between two forms of a guest, mostly in heavily doped or implanted samples, r²SCAN's mean miss was 2.55 eV (89%), with every sign right. Most of that miss is from two shifts in SiO₂ between forms of opposite charge, which it made about 2.5 times too large.", "known_error": "In our tests in r²SCAN, a cell about twice as large moved 35 shifts at 16 charged defects by a mean 0.02 eV (1.5% of their mean size) and at most 0.08, and 12 shifts at 6 neutral ones by a mean 0.04 eV (6%) and at most 0.15, at a deep defect in silicon. A cutoff of 600 eV with harder PAW files for the light elements moved 20 shifts by a mean 0.01 eV (0.7%). Like atoms' core levels in the perfect cells differ by up to 0.04 eV, and mostly by under 0.01, so a shift of under 0.1 eV means little. Searching 61 defects again, with three times the random moves, found a lower state at 7 of their 183 stable charges (4%).", "notes": ["In our tests on a few gas molecules, the frozen core of this PAW file for Al put two Al 2p shifts a mean 0.15 eV (12%) off all-electron ΔSCF's in PySCF."], "lines": [{"line": "Al 2p", "atom": "Al2", "which": "the defect's own Al", "neighbours_in_r²SCAN": "5 O at 1.78 to 1.95 Å", "Bader_charge_in_r²SCAN_e": 2.5, "against": "the line of Al_Ga(0) in the same crystal", "shift_eV": {"r²SCAN": -0.58, "HSE06": -0.6, "PBEsol": -0.55}, "agreement_between_methods": "The three methods agree on the sign. They span 0.05 eV, or 9% of their mean size.", "parts_in_r²SCAN_eV": {"initial_state": -0.57, "screening": -0.01}, "alignment_and_images_included_in_r²SCAN_eV": -0.32, "reference_sites_in_r²SCAN": [{"neighbours": "5 O at 1.80 to 2.08 Å", "Bader_charge_e": 2.5}]}, {"line": "Zn 2p", "atom": "Zn1", "which": "part of the defect itself, on no site of Zn's own or sharing one", "neighbours_in_r²SCAN": "5 O at 1.98 to 2.37 Å", "Bader_charge_in_r²SCAN_e": 1.32, "against": "the line of Zn in the perfect crystal", "shift_eV": {"r²SCAN": -0.52, "HSE06": -0.54, "PBEsol": -0.5}, "agreement_between_methods": "The three methods agree on the sign. They span 0.04 eV, or 8% of their mean size.", "parts_in_r²SCAN_eV": {"initial_state": -0.52, "screening": 0.0}, "alignment_and_images_included_in_r²SCAN_eV": -0.32, "reference_sites_in_r²SCAN": [{"neighbours": "5 O at 1.97 to 2.34 Å", "Bader_charge_e": 1.33}]}, {"line": "O 1s", "atom": "O7", "which": "the O whose bonds the defect changes most, or one of several such, which is on or near a site of its own, 2.0 Å from the nearest part of the defect", "neighbours_in_r²SCAN": "3 Zn at 1.94 to 1.98 Å and 1 Al at 1.95 Å", "Bader_charge_in_r²SCAN_e": -1.38, "against": "the line of O on the same kind of site in the perfect crystal", "shift_eV": {"r²SCAN": -0.65, "HSE06": -0.68, "PBEsol": -0.6}, "shift_from_the_mean_line_of_all_its_sites_eV": {"r²SCAN": -0.57, "HSE06": -0.62, "PBEsol": -0.51}, "agreement_between_methods": "The three methods agree on the sign. They span 0.08 eV, or 12% of their mean size.", "parts_in_r²SCAN_eV": {"initial_state": -0.78, "screening": 0.13}, "alignment_and_images_included_in_r²SCAN_eV": -0.32, "reference_sites_in_r²SCAN": [{"is_this_atom's": true, "share": 0.25, "neighbours": "2 Ga at 1.88 to 2.15 Å and 2 Zn at 1.97 to 1.98 Å", "Bader_charge_e": -1.3, "shift_from_the_mean_eV": 0.07}, {"share": 0.25, "neighbours": "2 Ga at 1.89 to 1.90 Å and 2 Zn at 1.99 to 2.34 Å", "Bader_charge_e": -1.3, "shift_from_the_mean_eV": 0.27}, {"share": 0.25, "neighbours": "1 Zn at 1.98 Å and 3 In at 2.15 to 2.17 Å", "Bader_charge_e": -1.28, "shift_from_the_mean_eV": -0.24}, {"share": 0.25, "neighbours": "1 Ga at 1.94 Å and 3 In at 2.21 to 2.23 Å", "Bader_charge_e": -1.3, "shift_from_the_mean_eV": -0.1}]}], "structure_in_r²SCAN": {"shape": "One Zn lies on a 5-fold site of Ga, with 5 O at 1.98 to 2.37 Å. One Al lies on a 5-fold site of Ga, with 5 O at 1.78 to 1.95 Å. Those two atoms are 3.07 Å apart.", "largest_force_eV_per_Å": 0.03, "nearest_and_most_shifted_atoms": {"columns": "atom, x, y and z (Å from the defect's middle), Bader charge (e), and initial-state shift (eV; Al 2p, Ga 2p, O 1s and Zn 2p) from its own site in the perfect crystal, or for one of the defect's own atoms from its reference", "rows": ["Zn1 0.812 0.469 -1.214 +1.32 -0.52", "Al2 -0.812 -0.469 1.214 +2.50 -0.57", "O3 0.731 0.421 1.150 -1.45 -1.12", "O4 -0.758 -2.309 1.129 -1.43 -0.65", "O5 -2.379 0.498 1.133 -1.43 -0.65", "O6 -0.853 -0.493 3.142 -1.39 -0.60", "O7 -0.854 -0.493 -0.737 -1.38 -0.78", "O8 0.786 2.438 -0.910 -1.30 -0.69", "O9 2.506 -0.536 -0.915 -1.30 -0.69", "O10 0.825 0.472 -3.222 -1.29 -0.55", "Zn11 -2.456 0.453 -1.281 +1.32 -0.34", "Zn12 -0.839 -2.354 -1.286 +1.32 -0.34", "Zn13 2.477 -0.453 1.278 +1.34 -0.53", "Zn14 0.848 2.371 1.279 +1.34 -0.53", "Ga15 0.833 -3.313 1.262 +1.93 -0.33", "Ga16 -2.454 2.379 1.266 +1.93 -0.33"]}, "references": {"Al_Ga(0)": "One Al lies on a 5-fold site of Ga, with 5 O at 1.80 to 2.08 Å."}, "primitive_cell_Å": ["6.6346 0.0248 0.0275", "-1.6479 2.8543 0.0000", "1.6985 0.9806 8.6074"], "supercell_matrix": [[-2, -3, 1], [0, 3, -1], [-1, -3, -1]], "nearest_image_Å": 13.2}, "run_times": ["r²SCAN relaxation in VASP, with core levels and a triplet's single point, 2 runs (168 atoms): 1,884 to 3,347 s each on 16 vCPUs (AMD EPYC).", "r²SCAN relaxation of the perfect cell in VASP, with core levels (168 atoms): 1,183 s on 16 vCPUs (AMD EPYC).", "r²SCAN single point in VASP, and its Bader charges in critic2, 3 runs (168 atoms): 760 to 836 s each on 16 vCPUs (AMD EPYC).", "r²SCAN single points without a core hole and with each, in VASP, from a semilocal warm-up, 4 runs (168 atoms): 1,094 to 5,040 s each on 16 vCPUs (AMD EPYC).", "HSE06 single point without a core hole, in VASP, from a semilocal warm-up, 3 runs (168 atoms): 3,202 to 4,202 s each on 16 vCPUs (AMD EPYC, Intel Xeon).", "HSE06 single point with a core hole, in VASP, from a semilocal warm-up, 9 runs (168 atoms): 2,747 to 3,558 s each on 16 vCPUs (AMD EPYC, Intel Xeon).", "PBEsol single points without a core hole and with each, in VASP, from a semilocal warm-up, 4 runs (168 atoms): 739 to 3,202 s each on 16 vCPUs (AMD EPYC).", "PBEsol single point without a core hole, in VASP, from a semilocal warm-up (168 atoms): 293 s on 16 vCPUs (AMD EPYC)."]}